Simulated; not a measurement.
{"formula": "MnFe", "space_group": "P4/nmm", "property": "altermagnetism and spin splitting", "method": {"name": "r²SCAN", "program": "dft", "known_error": "Its classing of a given order agreed with a second analysis for all 137 antiferromagnets in our tests, so it is as sure as the calculated order and structure."}, "notes": ["The remaining notes are on the crystal's structure and ground state.", "r²SCAN puts the magnetic metals Cr, Fe and Co too low in energy beside many of their compounds, so one that has been made can seem unstable, most of all where that element is among its competing phases.", "r²SCAN can give a metal moments that are too large, or that the real one lacks, and can choose the wrong order.", "r²SCAN's large moments on Mn made several metals' volumes over 5% too large in our tests."], "values": {"is_altermagnet": false, "largest_spin_moment_within_a_sphere_μB": 3.49}, "structure": {"origin_choice": 2, "cell": {"a": 2.69, "c": 7.257}, "sites": [["Mn", "2c", 0.25, 0.25, 0.1312], ["Fe", "2c", 0.25, 0.25, 0.6197]], "relaxed_in": "r²SCAN", "starting_structure": "a calculated one from the Alexandria database"}, "ground_state": {"method": "r²SCAN", "program": "dft", "energy_above_hull_meV_per_atom": 82, "magnetic_order": "antiferromagnetic"}, "notes_on_the_results": {"notes": ["In the calculated order, spins are parallel out to 2.62 Å, and opposed in half of the Mn–Mn pairs at 2.69 Å and in none of the Fe–Mn pairs at 3.54 Å. The real crystal's pattern can be another.", "It isn't an altermagnet, since a translation takes one spin's atoms to the other's, which makes the two spins' bands the same at every k-point. None of the orders that were searched is one."]}}